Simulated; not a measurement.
{"conductor": "Au (fcc)", "boundary": "Σ3 (77-5)/(-1 -1 11)[1-10] asymmetric tilt boundary", "disorientation_deg": 60.0, "series": ["The resistance of grain boundaries in Au (fcc): the misorientation of the (111) twin, on other planes through [1-10]", "The resistance of the Σ3 (77-5)/(-1 -1 11)[1-10] asymmetric tilt boundary in cubic conductors"], "method": "Landauer transmission at zero bias between two semi-infinite perfect crystals, from plane-wave PAW DFT in our DFT code, in r²SCAN, PBEsol, LAK (the meta-GGA of Lebeda, Aschebrock and Kümmel) and PBEsol+SOC (with spin–orbit coupling), all on one structure. The junction's potential comes from a slab of 132 atoms, with about 15 Å or more of each crystal, k-points that span 38 Å or more, a Gaussian smearing of 0.1 eV and no search for lower electronic states. Each crystal's potential comes from a bulk run of its own. The plane waves fade out smoothly around 420 eV in r²SCAN, 330 eV in PBEsol, 570 eV in LAK and 330 eV in PBEsol+SOC. The conductance per area, G, is averaged over the electrons' energies at 300 K, with the atoms at rest, and is summed over 1,217 inequivalent k-points in r²SCAN, which the program refined. With G₁ and G₂ the perfect crystals' ballistic conductances, the specific resistance is 1/G − (1/G₁ + 1/G₂)/2, a formula that takes the arriving electrons' directions to be randomised. 1 fΩ m² is 10⁻¹⁵ Ω m². In r²SCAN, PBEsol, LAK and PBEsol+SOC we left out the program's second self-consistent run, at 300 K and on refined k-points.", "structure_found_by": "The clean boundary is flat, ordered and at 0 K. 949 trials on interatomic potentials, ranked by the learned potential PET-MAD, proposed its forms. r²SCAN relaxed the best in a periodic bicrystal, whose boundaries are about 13 Å apart, and this is the lowest that ended soundly, or the simplest that ties with it. It was then set between two perfect crystals at r²SCAN's lattice, which were held at the offset of that bicrystal's grains, and r²SCAN relaxed the 20 Å between them again, in a slab with about 7 Å or more of each.", "tests": "On 15 ordered grain boundaries in 11 conductors, 25 Å of each crystal in the slab changed the resistance by at most 0.5%. Relaxing a region about 10 Å thicker around each of those boundaries changed its resistance by at most 2%. As a second code, SIESTA with TBtrans repeated 200 of our smaller ordered boundaries in PBEsol, on the same structures and by the same formula. Of those, 95 had a guest, and 183 were drawn at random. It gave no result on 2 more. Our DFT code's whole resistance differed from SIESTA's by a median 1.3%, and by at most 20%.", "lab_check": "This method missed its lab check. As a share of what measured polycrystals show for each boundary crossed, which is itself uncertain by up to twofold, the median resistance of clean coincidence boundaries was about 90% in Al, 20% in Cu and 20% in Ni. Against less certain measurements it was about 50% in Au and 80% in Mo. Aluminium's coherent twin resisted 9 times as much as in its one measurement, in each of two programs. Earlier studies by this method missed too, as real boundaries in bulk metals resisted more than the calculated ones.", "results": {"r²SCAN": {"specific_resistance_fOhm_m2": 0.212, "conductance_per_fOhm_m2": 0.7297, "perfect_crystal's_ballistic_conductance_per_fOhm_m2": {"lower grain": 0.854, "upper grain": 0.873}, "percent_of_channels_reflected": {"lower grain": 14.6, "upper grain": 16.4}, "percent_that_must_reflect_for_want_of_a_channel_at_the_same_wavevector_of_this_cell": {"lower grain": 4.0, "upper grain": 6.0}, "program's_estimate_of_the_k_sum's_error_in_the_conductance_percent": 0.3}, "PBEsol": {"specific_resistance_fOhm_m2": 0.224, "conductance_per_fOhm_m2": 0.7217, "perfect_crystal's_ballistic_conductance_per_fOhm_m2": {"lower grain": 0.85, "upper grain": 0.871}, "percent_of_channels_reflected": {"lower grain": 15.1, "upper grain": 17.1}, "percent_that_must_reflect_for_want_of_a_channel_at_the_same_wavevector_of_this_cell": {"lower grain": 4.0, "upper grain": 6.0}, "program's_estimate_of_the_k_sum's_error_in_the_conductance_percent": 0.3}, "LAK": {"specific_resistance_fOhm_m2": 0.199, "conductance_per_fOhm_m2": 0.7382, "perfect_crystal's_ballistic_conductance_per_fOhm_m2": {"lower grain": 0.857, "upper grain": 0.874}, "percent_of_channels_reflected": {"lower grain": 13.8, "upper grain": 15.6}, "percent_that_must_reflect_for_want_of_a_channel_at_the_same_wavevector_of_this_cell": {"lower grain": 4.0, "upper grain": 6.0}, "program's_estimate_of_the_k_sum's_error_in_the_conductance_percent": 0.3}, "PBEsol+SOC": {"specific_resistance_fOhm_m2": 0.243, "conductance_per_fOhm_m2": 0.711, "perfect_crystal's_ballistic_conductance_per_fOhm_m2": {"lower grain": 0.849, "upper grain": 0.871}, "percent_of_channels_reflected": {"lower grain": 16.2, "upper grain": 18.4}, "percent_that_must_reflect_for_want_of_a_channel_at_the_same_wavevector_of_this_cell": {"lower grain": 4.0, "upper grain": 7.0}, "program's_estimate_of_the_k_sum's_error_in_the_conductance_percent": 0.4}}, "range_across_methods_as_percent_of_their_mean": 20.1, "resistivity_that_one_such_boundary_across_a_line_every_10_nm_would_add_uOhm_cm": {"r²SCAN": 2.12, "PBEsol": 2.24, "LAK": 1.99, "PBEsol+SOC": 2.43}, "copper_calculated_likewise": {"boundary": "Σ3 (77-5)/(-1 -1 11)[1-10] asymmetric tilt boundary", "specific_resistance_fOhm_m2": {"r²SCAN": 0.121, "PBEsol": 0.121, "LAK": 0.123}, "this_boundary's_over_that": {"r²SCAN": 1.8, "PBEsol": 1.9, "LAK": 1.6}}, "the_boundary": {"about": "In r²SCAN, for the clean boundary in the periodic bicrystal. A bond joins atoms within 3.52 Å. An atom is disturbed if its neighbours lie, as a root mean square, over a tenth of the shortest bond from their places in either grain.", "lattice_constants_A": [4.124, 4.124, 4.124], "energy_J_m2": 0.28, "excess_volume_A3_per_A2": 0.25, "repeat's_area_A2": 47.2, "the_boundary's_plane_is": "no mirror or glide plane", "disturbed_atoms_per_nm2": 27.6, "net_bonds_missing_per_nm2": 17.0, "shortest_distances_A": {"bicrystal": {"Au–Au": 2.77}, "bulk": {"Au–Au": 2.92}}}, "its_electrons": {"method": "r²SCAN", "percent_reflected_at_0.15_eV_below_the_Fermi_level_at_it_and_0.15_eV_above": [15, 15, 16], "least_and_most_Bader_charge_e": {"between_the_crystals": {"Au": [-0.03, 0.01]}, "in_the_lower_crystal": {"Au": 0.0}}}, "structure": {"repeat_in_the_plane_A": [[2.9164, 0.0, 0.0], [1.4582, 16.1725, 0.0]], "lower_crystal": {"fills_the_heights_below_A": 3.78, "vectors_A": [[-2.9164, 0.0, 0.0], [-1.4582, -16.1725, 0.0], [-1.4582, -2.4982, 0.3719]], "atoms_A": [["Au", 2.187, 1.249, 6.569]]}, "atoms_between_A": [["Au", 2.188, 2.56, 3.97], ["Au", 0.73, 0.077, 4.345], ["Au", 3.647, 13.753, 4.707], ["Au", 2.189, 11.248, 5.072], ["Au", 3.647, 8.745, 5.446], ["Au", 2.189, 6.239, 5.817], ["Au", 0.732, 3.737, 6.196], ["Au", 2.19, 1.257, 6.6], ["Au", 2.19, 14.949, 6.946], ["Au", 3.649, 12.439, 7.292], ["Au", 2.191, 9.941, 7.671], ["Au", 0.733, 7.441, 8.029], ["Au", 2.192, 4.904, 8.411], ["Au", 0.734, 2.406, 8.851], ["Au", 3.651, 16.146, 9.227], ["Au", 2.193, 13.618, 9.505], ["Au", 3.652, 11.095, 9.908], ["Au", 2.193, 8.677, 10.288], ["Au", 0.735, 6.141, 10.56], ["Au", 2.195, 3.507, 11.043], ["Au", 3.652, 14.823, 11.709], ["Au", 0.736, 1.138, 11.703], ["Au", 2.197, 12.208, 12.076], ["Au", 2.196, 7.414, 12.775], ["Au", 3.655, 9.882, 12.852], ["Au", 0.739, 4.837, 13.049], ["Au", 2.196, 0.256, 14.075], ["Au", 3.657, 13.447, 14.113], ["Au", 2.198, 3.013, 14.63], ["Au", 2.199, 5.988, 15.185], ["Au", 2.198, 8.919, 15.203], ["Au", 2.2, 11.677, 15.746], ["Au", 2.199, 14.73, 16.135], ["Au", 0.74, 1.364, 16.435], ["Au", 0.742, 4.237, 16.941], ["Au", 0.742, 7.244, 17.248], ["Au", 3.659, 10.057, 17.563], ["Au", 3.659, 12.972, 17.964], ["Au", 3.658, 15.87, 18.353], ["Au", 2.201, 2.551, 18.74], ["Au", 2.201, 5.497, 19.107], ["Au", 2.201, 8.396, 19.469], ["Au", 2.202, 11.272, 19.815], ["Au", 2.201, 14.154, 20.202], ["Au", 0.743, 0.873, 20.596], ["Au", 0.744, 3.781, 20.956], ["Au", 0.744, 6.682, 21.328], ["Au", 3.66, 9.578, 21.694], ["Au", 3.66, 12.458, 22.067], ["Au", 3.66, 15.346, 22.441], ["Au", 2.202, 2.077, 22.814], ["Au", 2.202, 4.972, 23.186]], "upper_crystal": {"fills_the_heights_above_A": 23.371, "vectors_A": [[2.9164, 0.0, 0.0], [1.4582, 16.1725, 0.0], [0.0, 2.8926, 0.3719]], "atoms_A": [["Au", 0.744, -1.995, 20.21]]}}, "run_times": ["r²SCAN relaxation between two leads, in our DFT code (90 atoms): 28 s on one H100.", "r²SCAN transmission in our DFT code (132 atoms): 281 s on one H100.", "PBEsol transmission in our DFT code (132 atoms): 301 s on one H100.", "LAK transmission in our DFT code (132 atoms): 374 s on one H100.", "PBEsol+SOC transmission in our DFT code (132 atoms): 1,970 s on one H100."]}